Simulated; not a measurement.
{"formula": "RbLa(CO3)2", "space_group": "C2/c", "property": "orbital make-up of the electronic states", "method": {"name": "r²SCAN, with Löwdin's projections of the states", "program": "our DFT code", "known_error": "In our tests on 61 crystals, our DFT code and VASP agreed within 0.05 eV on a centre and 1 point on a share nine times in ten, but another choice of orbitals often changes a share by 10 to 60% of itself, and typically moves a centre by 0.1 eV, or by 0.3 for an early metal's d and 0.7 for a metal's p."}, "notes": ["Our DFT code projects the states on free atoms' orbitals, made orthogonal by Löwdin's method, and our own script averages over energy, so counts and shares are approximate.", "A shell's centre is the mean energy of the middle 80% of its filled states, over all its element's atoms, and its marks are the means around their 10% and 90% points. Its count includes its share of the bonds, so a formally empty shell has one too.", "What a shell has below the lowest energy that is counted, as in the 2s bands of N, O and F, is left out, so its count can be short.", "Energies are from the valence-band top, and states are counted down to −12 eV, or −17 for Rb 4p. A shell may have gaps between its marks, so its centre is a mean and needn't be a level. Weight in a distant band can pull a mark far out, and the centre too.", "The shares of the highest filled and the lowest empty state are means over any states that are degenerate with them. Those within 0.3 eV can differ, since a flatter band nearby can outweigh that state.", "The rest of the states lies in shells that aren't named, such as most elements' outer s, or in no orbital, as between the atoms. Most metals' empty p shells aren't projected on, so their neighbours' counts and shares take in part of that weight.", "The d shell of La is wide enough to take in part of the neighbours' states, so its weight in the filled states can be too high.", "The f shell of La is empty in the free atom, so its count is mixed in from other states, and its weight in the filled states depends much on the projection.", "r²SCAN puts the empty f levels of La too low, so their share of the lowest empty states can be too high.", "These states are calculated without spin–orbit coupling, which would split Rb 4p.", "The remaining notes are on the crystal's structure and ground state.", "The gap in r²SCAN is typically 20 to 30% too narrow, by our tests."], "structure": {"cell": {"a": 8.959, "b": 9.909, "c": 7.28, "beta": 111.8}, "sites": [["Rb", "4e", 0, 0.1238, 0.25], ["La", "4e", 0, 0.6052, 0.25], ["C", "8f", 0.2317, 0.3837, 0.2625], ["O", "8f", 0.0925, 0.3858, 0.1162], ["O", "8f", 0.1735, 0.2158, 0.7142], ["O", "8f", 0.2339, 0.0162, 0.6174]], "relaxed_in": "r²SCAN", "starting_structure": "a calculated one from the Open Quantum Materials Database"}, "values": {"filled_shells": {"Rb 4p": {"electrons_per_atom": 6.0, "centre_eV": -8.72, "lower_mark_eV": -8.8, "upper_mark_eV": -8.1}, "La 5d": {"electrons_per_atom": 1.1, "centre_eV": -3.83, "lower_mark_eV": -7.5, "upper_mark_eV": -0.9}, "La 4f": {"electrons_per_atom": 0.2, "centre_eV": -2.26, "lower_mark_eV": -6.4, "upper_mark_eV": -0.3}, "C 2p": {"electrons_per_atom": 1.4, "centre_eV": -5.72, "lower_mark_eV": -6.3, "upper_mark_eV": -5.3}, "O 2p": {"electrons_per_atom": 4.7, "centre_eV": -2.89, "lower_mark_eV": -6.7, "upper_mark_eV": -0.6}}, "shares_within_0.3_eV_of_the_valence_band_top_percent": {"O 2p": 96, "La 5d": 1, "La 4f": 1, "the rest": 2}, "shares_within_0.3_eV_of_the_conduction_band_bottom_percent": {"La 4f": 80, "La 5d": 8, "C 2p": 7, "O 2p": 3, "the rest": 2}, "shares_of_the_highest_filled_state_percent": {"O 2p": 97, "La 5d": 2, "the rest": 1}, "shares_of_the_lowest_empty_state_percent": {"La 5d": 54, "C 2p": 23, "La 4f": 16, "O 2p": 4, "the rest": 2}}, "ground_state": {"method": "r²SCAN", "program": "our DFT code", "energy_above_hull_meV_per_atom": 0, "magnetic_order": "none"}, "notes_on_the_results": {"notes": ["The highest energy at which Rb 4p holds most of the states is −8.53 eV, and the next band begins 0.45 eV above that."]}, "run_times": {"this_property": ["Our DFT code, r²SCAN single point with density of states (20 atoms, 4×4×4 k-mesh, 648-point k-mesh for the density of states): 31 s on 16 vCPUs (Intel Xeon)."]}}